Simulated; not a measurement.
{"formula": "FeCo6Pt12", "space_group": "R-3", "property": "plasma frequency and Fermi velocity", "method": {"name": "r²SCAN", "program": "The DFT code and BoltzTraP2 26.3.1", "known_error": "In our tests on 28 metals, its plasma frequencies missed the measured ones by 13% in the median and were mostly too high, most of all in the magnets Fe and FeSn, at 1.7 and 2.6 times the measured."}, "notes": ["BoltzTraP2 interpolated the bands from 3299 irreducible k-points. The sums over the Fermi surface are at 300 K, without spin–orbit coupling. The plasma frequency is Drude's, unscreened. All electrons are taken to have one mean free path λ, which isn't calculated. Correlations that make electrons heavier are left out.", "These are the figures of the magnetic order that is given, and can change much with that order.", "The remaining notes are on the crystal's structure and ground state.", "r²SCAN puts the magnetic metals Cr, Fe and Co too low in energy beside many of their compounds, so one that has been made can seem unstable, most of all where that element is among its competing phases.", "r²SCAN can give a metal moments that are too large, or that the real one lacks, and can choose the wrong order."], "structure": {"cell": {"a": 11.804, "c": 6.63}, "sites": [["Fe", "3a", 0, 0, 0], ["Co", "18f", 0.0354, 0.2864, 0.3302], ["Pt", "18f", 0.0125, 0.1402, 0.6656], ["Pt", "18f", 0.0669, 0.5566, 0.6724]], "relaxed_in": "r²SCAN", "starting_structure": "a calculated one from the Alexandria database"}, "values": {"plasma_frequency_eV": 3.6, "rms_fermi_velocity_1e5_m_per_s": 2.95, "resistivity_times_mean_free_path_1e-16_ohm_m2": 14.3, "lowest_plasma_frequency_eV": 3.49, "highest_plasma_frequency_eV": 3.8, "resistivity_times_mean_free_path_along_best_axis_1e-16_ohm_m2": 13.6, "resistivity_times_mean_free_path_along_worst_axis_1e-16_ohm_m2": 14.7, "spin_polarisation_of_current_percent": 58}, "ground_state": {"method": "r²SCAN", "program": "dft", "energy_above_hull_meV_per_atom": 43, "magnetic_order": "ferromagnetic"}, "notes_on_the_results": {"notes": ["The plasma frequency is 3.49 eV in the ab plane and 3.80 along c, with a root mean square of 3.60.", "The resistivity times λ is 14.7 × 10⁻¹⁶ Ω m² in the ab plane and 13.6 along c, with a harmonic mean of 14.3.", "The mean plasma frequency is 3.20 eV for the majority spin and 1.65 eV for the minority spin, which add in squares. In these sums the two spins have 0.26 and 0.53 states per eV and atom, with root-mean-square velocities of 4.56 and 1.66 × 10⁵ m/s. With one relaxation time, the current's spin polarisation is 58%, in favour of the majority spin."]}, "run_times": {"this_property": ["r²SCAN single point with band energies, 33 runs (19 atoms, 392 k-points, spin-polarised): from 61 s (bands at 60 k-points) to 3.0 min (bands at 220 k-points) on 16 vCPUs, summing to 58 min.", "BoltzTraP2, band interpolation and Boltzmann transport, 4 runs (19 atoms): from 6 s (23 bands, 60 irreducible k-points) to 22 s (25 bands, 1,128 irreducible k-points) on 4 vCPUs (AMD EPYC), summing to 56 s.", "BoltzTraP2, band interpolation and Boltzmann transport (19 atoms, 24 bands, 3,299 irreducible k-points): 50 s on 32 vCPUs (Intel Xeon).", "Together these used 16 vCPU-hours."]}}